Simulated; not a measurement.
{"formula": "La2TiVS6", "space_group": "P2_1/c", "property": "refractive index and optical absorption", "method": {"name": "r²SCAN by independent particles, moved to HSE06's gap, without excitons, local fields, phonons or spin–orbit coupling", "program": "dft", "known_error": "We have no test on magnets, and in our tests on 54 other crystals with direct gaps over 1.2 eV, it missed the refractive index measured below the gap by 3% on average."}, "notes": ["HSE06 can open a false gap in a magnetic chalcogenide, pnictide or intermetallic compound of V, Cr, Fe, Co or Ni that is really a metal, or make a real gap far too wide: in one of our tests three times the measured one.", "The onsets share the error of HSE06's gap. In our tests on 44 magnetic insulators of 3d metals, HSE06 missed the measured gap, mostly an edge of absorption, by 0.7 eV on average, and was usually too wide.", "Coordinates of k are in the reciprocal axes of the conventional cell.", "The remaining notes are on the crystal's structure and ground state.", "r²SCAN can choose the wrong magnetic order, or give one to a crystal that really has none."], "caution": "Some of these results are doubtful; see the notes after them.", "values": {"refractive_index_at_long_wavelengths": 3.22, "electronic_permittivity": 10.4, "refractive_index_at_589_nm": 1.68, "refractive_index_at_589_nm_by_polarisation": {"nearly perpendicular to the ab plane": 0.99, "along b": 1.86, "at 3° from a": 2.17}, "birefringence_at_long_wavelengths": 0.19, "birefringence_at_589_nm": 1.183, "abbe_number": null, "onset_of_direct_absorption_at_1_per_μm_eV": 1.37, "onset_above_band_gap_eV": 0.18, "onset_of_direct_absorption_at_10_per_μm_eV": 1.48, "direct_absorption_at_589_nm_per_μm": 8.2, "efficiency_of_an_ideal_solar_cell_0.5_μm_thick_by_direct_absorption_percent": 27.0}, "structure": {"cell": {"a": 6.416, "b": 7.034, "c": 11.297, "beta": 124.05}, "sites": [["La", "4e", 0.2847, 0.0948, 0.7507], ["Ti", "2a", 0, 0, 0], ["V", "2d", 0.5, 0, 0.5], ["S", "4e", 0.1471, 0.0169, 0.2482], ["S", "4e", 0.2302, 0.6957, 0.0494], ["S", "4e", 0.3631, 0.1885, 0.0488]], "relaxed_in": "r²SCAN", "starting_structure": "a calculated one from the Alexandria database"}, "ground_state": {"method": "r²SCAN", "program": "dft", "energy_above_hull_meV_per_atom": 0, "magnetic_order": "antiferromagnetic"}, "notes_on_the_results": {"notes": ["Every transition is moved up by 0.90 eV, which makes the least direct gap 1.34 eV, as in HSE06. The band gap in HSE06 is 1.19 eV, and without phonons nothing is absorbed between the two.", "The transition across r²SCAN's least direct gap, at the zone-boundary point k = (0.5, 0, 0), is weak: its Kane energy 2|p|²/m is 0.08 eV, as a mean over polarisations. The first transition at that point whose mean Kane energy is 1 eV or more lies 2.19 eV higher.", "Some polarisation reaches 1 per μm at 1.34 eV, and at 1.45 eV all of them do, a spread of 0.11 eV. The first polarisation lies along a and the last perpendicular to the ab plane, 89° apart.", "Up to 8 eV, the mean ε₂, smoothed, has peaks of 16 at 1.7 eV, 8.2 at 3.3 eV and 8.6 at 6.6 eV.", "Light of 589 nm lies above the direct gap, so the index there is the real part of a complex one, which we haven't tested and which can change fast with the wavelength. The mean index rises by 0.8797 from 656 to 486 nm, for an Abbe number of 0.8, which doesn't count, since the crystal absorbs at or near those wavelengths.", "The mean indices, the absorption, its onsets and the efficiency are from n and k averaged over the three principal polarisations, whose permittivities are the eigenvalues of the complex tensor. The electronic permittivity is the mean of those eigenvalues in the static limit, and so needn't be the mean index squared. At 589 nm the three polarisations have indices of 0.99, 1.86 and 2.17, and coefficients 4πk/λ of 12, 6.7 and 5.7 per μm. The onsets that are given for single polarisations are for linear ones, which needn't be these. Where the polarisations differ much, a real film or powder can be far from their mean, depending on its grains' size and orientation.", "Sunlight (AM1.5G) offers 40.5 mA/cm² above the band gap of 1.19 eV, of which a film 500 nm thick on a mirror, with no reflection at its front, absorbs 32.9 by direct transitions. With only the radiative loss of a perfect absorber with that gap, a film's efficiency would be 27.0%. That is as uncertain as the absorption near the edge.", "The shift exceeds the gap that it corrects, so the strength of the absorption near the edge is uncertain. Where that absorption is strong, the index is uncertain too, even at long wavelengths. In a magnet one shift for all transitions is crude, and those within an ion's own shell, which colour many such crystals, are missing. r²SCAN misplaces the f levels of La, so the transitions from or to them are unreliable.", "The remaining notes are on the crystal's structure and ground state.", "Without a U, the gap in r²SCAN of a compound with moments on an open d shell can be several times too narrow."]}, "run_times": {"this_property": ["HSE06 single point with band energies (20 atoms, 24 k-points, bands at 7 k-points, spin-polarised): 2.0 min on 16 vCPUs (AMD EPYC).", "r²SCAN single point with independent-particle optics, 2 runs (20 atoms, 96 k-points, spin-polarised): 83 s (1 k-point for the optics, 93 empty bands) and 50 min (148 empty bands) on 16 vCPUs (AMD EPYC).", "Together these used 14 vCPU-hours."]}}